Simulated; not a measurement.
{"formula": "C", "crystal": "diamond", "space_group": "Fd-3m", "property": "how much a point defect lowers the lattice thermal conductivity", "of": {"defect": "Se on C's site", "site": "8a (0.125, 0.125, 0.125)", "charge": 0, "unpaired_electrons": 0, "guest's_distance_from_that_site_in_r²SCAN_Å": 0.26, "masses_amu": {"Se": 79.0, "C": 12.0}, "1e20_per_cm3_as_percent_of_the_atoms": 0.056}, "series": ["Defects on C's site in diamond, at a charge of 0, as scatterers of heat", "Se on C's site in diamond, at each charge, as a scatterer of heat", "Se on C's site in different crystals, at a charge of 0, as a scatterer of heat"], "method": {"programs": "VASP 6.6.1 for the forces, phono3py 4.13 for three-phonon scattering and the Boltzmann equation, FourPhonon 1.3 for four-phonon scattering, and our own scripts for the sum over the three lowest branches, isotope scattering (by Tamura's formula), relaxations, force constants and T-matrix", "steps": ["The defect's spin and starting structure were taken from a separate search of ours in VASP, among several structures. By that search's energies in r²SCAN, set against HSE06's band edges, this is its stable charge for Fermi levels from 3.92 to 4.99 eV above the valence-band top, in a gap of 5.3 eV.", "It was relaxed in r²SCAN in supercells of 64 and 216 sites, and from r²SCAN's structure in HSE06 and in PBEsol in 64, each at that method's own lattice constants. Since one k-point can distort a defect in the small supercell, r²SCAN relaxed it there with 4 symmetric ones, and the force that one alone then leaves was taken out of the other two methods' first relaxations. Its distances and stretching constants are given for the large supercell in r²SCAN, and for the small one in the other two.", "In each of those, force constants were calculated for the guest and its first neighbours, and for any far-moved or spin-bearing atoms and their neighbours, by moves of ±0.02 Å, with symmetry used for equivalent atoms. In r²SCAN's small supercell that was done for the nearest 17 atoms, out to about the second neighbours, and every method takes the outer ones' part from there. HSE06 and PBEsol take the change from the small supercell to the large one from r²SCAN. Further out, to about 7 Å, the change in the force constants comes from the defect's strain and the pure crystal's third-order constants.", "Each phonon's rate of scattering is the T-matrix's, which holds to all orders for one defect in an endless crystal (after Mingo and others, 2010). It's averaged over the defect's orientations, multiplied by the concentration, and added to the phonon's other rates. A rate that is given for a frequency is a weighted mean over the phonons within about 12% of it, each scaled to it as the fourth power (or within about 20% and as the square, for the pure crystal's). So near a sharp resonance it can be far from the rate at that very frequency. Mass and bonds interfere, so their separate parts don't add up to the whole. A resonance here is a frequency at which one scattering channel's phase shift rises through an odd multiple of π/2, where that channel scatters as strongly as it can. It may be sharp or very broad, and is counted only if the shift goes on by at least 0.1π before it falls back. The shifts are found with the crystal's spectrum smoothed over about 0.2% of its highest frequency, so a resonance that needs a sharper feature of that spectrum, such as a flat band's edge, isn't counted. In 200 tests on coarser grids of frequencies and wavevectors, 96% gave the same result within 3%. In the others the lowest resonance moved by up to 60%, or was found on only one grid.", "The pure crystal was relaxed in each method, at 0 K and with no thermal expansion. HSE06's was relaxed in r²SCAN with the hybrid's change in the forces and stress added, as found in a supercell of 64 atoms.", "Its harmonic force constants come from moving each atom by ±0.02 Å, in r²SCAN in a supercell of 216 atoms. HSE06's and PBEsol's are those, plus the method's own difference from r²SCAN in 64 atoms. Each supercell has one k-point, away from Γ, and a cutoff of 420 eV.", "Its third- and fourth-order constants were fitted to the forces in small, randomly shaken supercells, in r²SCAN and in PBEsol. HSE06 has no fit of its own. It takes r²SCAN's, with the third order multiplied by 1.06, the ratio of the two methods' cubic forces in one shaken supercell.", "The conductivity is the lattice's alone, with three-phonon, four-phonon and natural isotope scattering, and is a mean over directions unless one is named. Relaxation times were summed over a mesh of 29,791 wavevectors, except in the three lowest branches, which our own script summed over 6,000 distinct ones that crowd towards Γ. There the three- and four-phonon rates are interpolated, with the three-phonon ones near Γ calculated on meshes two and four times as fine. For longer waves than were calculated, both are taken to fall as the square of the frequency. What the full solution of the Boltzmann equation adds to the relaxation times' result was taken from a mesh of 9,261 wavevectors, and the tunnelling between branches was added."], "known_error": "This method missed our pass mark against measurements at 300 K. For 11 impurities that give few free carriers, r²SCAN's added thermal resistivity is typically off by a factor of 1.6, either way, where the mark was 1.5. The worst three are off by 2.5 to 3, and the conductivity itself typically by 22%. Of 21 pairs of their samples that differ clearly, 15 are in the right order. A twelfth impurity gave no result. The change in the force constants is cut off beyond the nearest atoms, in every method alike. Against r²SCAN's own forces for a frozen sound wave, on ten dopants, that put the bonds' part of the scattering off by about 10% in the middle of the acoustic band, and by a typical factor of 1.5 (2.7 at worst) at the lowest frequencies tested, either way. Against published calculations of 12 defects, r²SCAN's added resistivity is within 40% for nine. For three shallow dopants it's about two to four times smaller than theirs, which we haven't explained."}, "results": {"r²SCAN": {"mean_conductivity_at_300_K_W_per_m_K": {"pure": 2250, "1e17 per cm³": 2210, "1e18 per cm³": 1960, "1e19 per cm³": 1150, "1e20 per cm³": 345, "1e21 per cm³": 90.6}, "defects_per_cm3_that_lower_it_by": {"a tenth": 7.1e+17, "half": 1.1e+19}, "with_1e20_defects_per_cm3": {"fall_at_300_K_percent": 85, "added_thermal_resistivity_at_300_K_m_K_per_kW": 2.5, "conductivity_at_300_K_with_part_of_the_scattering_W_per_m_K": {"the change of mass alone": 557, "the change of the bonds alone": 433}, "other_conductivities_W_per_m_K": {"at 200 K": {"pure": 4770, "with_defects": 493}, "at 400 K": {"pure": 1540, "with_defects": 325}, "at 600 K": {"pure": 964, "with_defects": 310}, "with boundaries that limit free paths to 20 nm, at 300 K": {"pure": 77.9, "with_defects": 56.5}, "with boundaries that limit free paths to 100 nm, at 300 K": {"pure": 314, "with_defects": 129}, "with boundaries that limit free paths to 1000 nm, at 300 K": {"pure": 1220, "with_defects": 203}}, "below_which_half_of_the_heat_is_carried_by_relaxation_times_at_300_K": {"frequency_THz": {"pure": 14}, "free_path_nm": {"pure": 500}}, "mean_scattering_rates_of_phonons_at_300_K_per_ns": {"4 THz": {"by_the_defects": 8.5, "by_their_mass_alone": 1.9, "by_their_bonds_alone": 4.5, "in_the_pure_crystal": 4.3}, "6 THz": {"by_the_defects": 230, "by_their_mass_alone": 18, "by_their_bonds_alone": 40, "in_the_pure_crystal": 8.7}, "8 THz": {"by_the_defects": 640, "by_their_mass_alone": 200, "by_their_bonds_alone": 290, "in_the_pure_crystal": 13}, "12 THz": {"by_the_defects": 210, "by_their_mass_alone": 200, "by_their_bonds_alone": 200, "in_the_pure_crystal": 19}, "16 THz": {"by_the_defects": 170, "by_their_mass_alone": 71, "by_their_bonds_alone": 120, "in_the_pure_crystal": 21}, "24 THz": {"by_the_defects": 160, "by_their_mass_alone": 75, "by_their_bonds_alone": 120, "in_the_pure_crystal": 40}}}, "lowest_resonance": {"frequency_THz": 6.9}, "the_guest's_neighbours": [{"to": "3 C", "distance_Å": 1.83, "stretching_constant_eV_per_Å2": 14.6}, {"to": "1 C", "distance_Å": 1.9, "stretching_constant_eV_per_Å2": 10.9}], "C's_neighbours_in_the_pure_crystal": [{"to": "4 C", "distance_Å": 1.54, "stretching_constant_eV_per_Å2": 13.8}], "principal_stiffnesses_against_moving_that_atom_alone_eV_per_Å2": {"Se": [29.5, 45.5, 45.5], "C in the pure crystal": [46.2, 46.2, 46.2]}}, "HSE06": {"no_result": "Relaxed in HSE06 with one k-point, an atom moved 0.42 Å from its place in r²SCAN. But with the effect of 4 symmetric k-points added, as found in r²SCAN, the structure that it reached lies 0.110 eV above its unrelaxed start. So that move is probably false, and no values are given."}, "PBEsol": {"mean_conductivity_at_300_K_W_per_m_K": {"pure": 2220, "1e17 per cm³": 2180, "1e18 per cm³": 1940, "1e19 per cm³": 1140, "1e20 per cm³": 329, "1e21 per cm³": 81.4}, "defects_per_cm3_that_lower_it_by": {"a tenth": 7.4e+17, "half": 1.1e+19}, "with_1e20_defects_per_cm3": {"fall_at_300_K_percent": 85, "added_thermal_resistivity_at_300_K_m_K_per_kW": 2.6, "conductivity_at_300_K_with_part_of_the_scattering_W_per_m_K": {"the change of mass alone": 559, "the change of the bonds alone": 416}, "other_conductivities_W_per_m_K": {"at 200 K": {"pure": 4770, "with_defects": 448}, "at 400 K": {"pure": 1510, "with_defects": 317}, "at 600 K": {"pure": 934, "with_defects": 304}, "with boundaries that limit free paths to 20 nm, at 300 K": {"pure": 79.5, "with_defects": 57.7}, "with boundaries that limit free paths to 100 nm, at 300 K": {"pure": 319, "with_defects": 132}, "with boundaries that limit free paths to 1000 nm, at 300 K": {"pure": 1210, "with_defects": 203}}, "below_which_half_of_the_heat_is_carried_by_relaxation_times_at_300_K": {"frequency_THz": {"pure": 14}, "free_path_nm": {"pure": 490}}, "mean_scattering_rates_of_phonons_at_300_K_per_ns": {"4 THz": {"by_the_defects": 16, "by_their_mass_alone": 2.0, "by_their_bonds_alone": 7.9, "in_the_pure_crystal": 4.1}, "6 THz": {"by_the_defects": 900, "by_their_mass_alone": 20, "by_their_bonds_alone": 95, "in_the_pure_crystal": 8.2}, "8 THz": {"by_the_defects": 330, "by_their_mass_alone": 240, "by_their_bonds_alone": 590, "in_the_pure_crystal": 13}, "12 THz": {"by_the_defects": 190, "by_their_mass_alone": 170, "by_their_bonds_alone": 120, "in_the_pure_crystal": 19}, "16 THz": {"by_the_defects": 160, "by_their_mass_alone": 68, "by_their_bonds_alone": 130, "in_the_pure_crystal": 22}, "24 THz": {"by_the_defects": 150, "by_their_mass_alone": 79, "by_their_bonds_alone": 120, "in_the_pure_crystal": 42}}}, "lowest_resonance": {"frequency_THz": 6.1}, "the_guest's_neighbours": [{"to": "3 C", "distance_Å": 1.83, "stretching_constant_eV_per_Å2": 13.9}, {"to": "1 C"}], "C's_neighbours_in_the_pure_crystal": [{"to": "4 C", "distance_Å": 1.54, "stretching_constant_eV_per_Å2": 14.2}], "principal_stiffnesses_against_moving_that_atom_alone_eV_per_Å2": {"Se": [27.3, 41.4, 41.4], "C in the pure crystal": [45.1, 45.1, 45.1]}}}, "structure": {"host": {"cell_in_Å": {"r²SCAN": {"a": 3.561}, "HSE06": {"a": 3.543}, "PBEsol": {"a": 3.555}}, "sites_in_r²SCAN": [["C", "8a", 0.125, 0.125, 0.125]], "origin_choice": 2, "starting_structure": "a measured one from the Crystallography Open Database"}, "the_guest's_place_in_r²SCAN_as_fractions_of_the_cell": [0.083, 0.083, 0.167], "nearby_atoms_in_r²SCAN_in_Å_from_the_guest_with_x_along_a_and_y_in_the_plane_of_a_and_b": [["Se", 0.0, 0.0, 0.0], ["C", 1.31, -0.9, 0.9], ["C", -0.9, 1.31, 0.9], ["C", -0.9, -0.9, -1.31], ["C", 1.1, 1.1, -1.1], ["C", -1.67, -1.67, -0.21], ["C", -1.67, 0.21, 1.67], ["C", 0.21, -1.67, 1.67], ["C", 0.13, 2.01, 1.68], ["C", 0.13, -1.68, -2.01], ["C", -1.68, 0.13, -2.01], ["C", -1.68, 2.01, -0.13], ["C", 2.01, -1.68, -0.13], ["C", 2.01, 0.13, 1.68], ["C", -0.72, -0.72, 2.51], ["C", -0.72, -2.51, 0.72], ["C", -2.51, -0.72, 0.72], ["C", 1.94, 1.94, -0.14], ["C", 1.94, 0.14, -1.94], ["C", 0.14, 1.94, -1.94]]}, "notes": {"on all the methods": ["These values are for this defect alone, spread at random, with no clusters or precipitates. The higher concentrations may be far more than the crystal can dissolve.", "Spin–orbit coupling is left out.", "In r²SCAN, the added resistivity at 1e20 per cm³ changes by 1.5% without the finest mesh of wavevectors, by relaxation times, and by 7.1% if the second neighbours' own force constants come from the strain alone.", "In the small supercell, one k-point leaves a force of up to 0.71 eV/Å in r²SCAN on the structure that was relaxed with several. So the defect feels its periodic images strongly there, and the other methods' differences from r²SCAN are less sure.", "The pure crystal's own force constants and scattering rates were calculated once beforehand, in 65 core-hours, which the runs below leave out."], "on r²SCAN": ["Left free, it lost some of the symmetry of r²SCAN's structure in the small supercell, but gained only 10 meV by that. The single k-point lacks that symmetry too and is the likely cause, so it was relaxed again with the symmetry held, and that is the structure used."], "on PBEsol": ["Force constants that should be equal differ from their mean by up to 2.46 eV/Å², or 5.5% of a host atom's stiffness, so they are rough.", "Relaxed with one k-point, it left r²SCAN's structure. So it was relaxed again with 4 symmetric ones, from both structures. The lower result is used, or that from r²SCAN's if they lie within 3 meV. That structure lies within 0.02 Å of r²SCAN's."]}, "run_times": ["r²SCAN relaxation in VASP, 3 runs (64 atoms): 35 to 208 s each on 32 vCPUs (AMD EPYC).", "r²SCAN relaxation in VASP, 4 runs (64 to 216 atoms): 28 to 746 s each on 16 vCPUs (AMD EPYC, Intel Xeon).", "r²SCAN force constants in VASP, 5 runs (64 to 216 atoms): 617 to 1,533 s each on 16 vCPUs (AMD EPYC, Intel Xeon).", "the change in the force constants, and the supercell's stability, 7 runs: 1 to 2 s each on 4 vCPUs (AMD EPYC, Intel Xeon).", "the T-matrix, and the Boltzmann equation in phono3py, 3 runs: 297 to 418 s each on 16 vCPUs (AMD EPYC, Intel Xeon).", "the scattering's phase shifts, for any resonances, 3 runs: 91 to 111 s each on 16 vCPUs (AMD EPYC).", "HSE06 relaxation in VASP, 4 runs (64 atoms): 70 to 1,073 s each on 16 vCPUs (AMD EPYC, Intel Xeon).", "HSE06 force constants in VASP (64 atoms): 2,038 s on 16 vCPUs (AMD EPYC).", "PBEsol relaxation in VASP, 4 runs (64 atoms): 22 to 270 s each on 16 vCPUs (AMD EPYC, Intel Xeon).", "PBEsol force constants in VASP, 3 runs (64 atoms): 298 to 393 s each on 16 vCPUs (AMD EPYC).", "PBEsol relaxation in VASP, 2 runs (64 atoms): 65 to 173 s each on 32 vCPUs (AMD EPYC, Intel Xeon)."]}